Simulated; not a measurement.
{"formula": "BaYBr4", "space_group": "C2/c", "property": "orbital make-up of the electronic states", "method": {"name": "r²SCAN+rVV10, with Löwdin's projections of the states", "program": "our DFT code", "known_error": "In our tests on 61 crystals, our DFT code and VASP agreed within 0.05 eV on a centre and 1 point on a share nine times in ten, but another choice of orbitals often changes a share by 10 to 60% of itself, and typically moves a centre by 0.1 eV, or by 0.3 for an early metal's d and 0.7 for a metal's p."}, "notes": ["Our DFT code projects the states on free atoms' orbitals, made orthogonal by Löwdin's method, and our own script averages over energy, so counts and shares are approximate.", "A shell's centre is the mean energy of the middle 80% of its filled states, over all its element's atoms, and its marks are the means around their 10% and 90% points. Its count includes its share of the bonds, so a formally empty shell has one too.", "Energies are from the Fermi level, and states are counted down to −17 eV. A shell may have gaps between its marks, so its centre is a mean and needn't be a level. Weight in a distant band can pull a mark far out, and the centre too.", "Densities of states are of both spins, and are converged to about 5%, except beside narrow peaks and in dips. Those at the Fermi level are averaged over about 0.1 eV, so beside a steep edge they take in its tail.", "The rest of the states lies in shells that aren't named, such as most elements' outer s, or in no orbital, as between the atoms. Most metals' empty p shells aren't projected on, so their neighbours' counts and shares take in part of that weight.", "The empty d shell of Ba is projected on for the shares, and not for the counts.", "The d shells of Ba and Y are wide enough to take in part of the neighbours' states, so their weight in the filled states and at the Fermi level can be too high.", "These states are calculated without spin–orbit coupling, which would split Ba 5p and Br 4p."], "caution": "Some of these results are doubtful; see the notes after them.", "values": {"filled_shells": {"Ba 5p": {"electrons_per_atom": 5.7, "centre_eV": -16.08, "lower_mark_eV": -16.2, "upper_mark_eV": -15.9}, "Y 4d": {"electrons_per_atom": 1.8, "centre_eV": -4.15, "lower_mark_eV": -7.4, "upper_mark_eV": -0.6}, "Br 4p": {"electrons_per_atom": 5.6, "centre_eV": -6.27, "lower_mark_eV": -7.4, "upper_mark_eV": -5.3}}, "states_at_the_fermi_level_per_eV_per_atom": 0.07, "mean_states_per_eV_per_atom_in_ranges_from_the_fermi_level": {"−1.5 to 0 eV": 0.072, "−0.3 to 0 eV": 0.057, "0 to 0.3 eV": 0.13, "0 to 1.5 eV": 0.98}, "shares_at_the_fermi_level_percent": {"Y 4d": 56, "Ba 5d": 25, "Br 4p": 5, "the rest": 13}, "states_at_the_fermi_level_per_eV_per_atom_of_its_element": {"Ba 5d": 0.11, "Y 4d": 0.23, "Br 4p": 0.005}}, "structure": {"cell": {"a": 9.432, "b": 13.857, "c": 6.652, "beta": 120.41}, "sites": [["Ba", "4e", 0, 0.1362, 0.25], ["Y", "4e", 0, 0.4985, 0.25], ["Br", "8f", 0.112, 0.3298, 0.5837], ["Br", "8f", 0.2113, 0.0647, 0.7938]], "relaxed_in": "r²SCAN+rVV10", "starting_structure": "a calculated one from the Alexandria database"}, "ground_state": {"method": "r²SCAN+rVV10", "program": "our DFT code", "energy_above_hull_meV_per_atom": 54, "magnetic_order": "none"}, "notes_on_the_results": {"notes": ["Averaged over about 0.1 eV, the curve that gives the ranges' means has 0.005 at its own Fermi level, so the figures at the Fermi level depend much on how the states are smeared and sampled.", "Within 1.5 eV of the Fermi level the density of states, per eV and atom and averaged over about 0.1 eV, is highest (1.44) at +1.15 eV. Within 1.5 eV of the Fermi level it is lowest (0.005) at the Fermi level.", "The remaining notes are on the crystal's structure and ground state.", "The ground state's bands, in r²SCAN+rVV10, touch or overlap only slightly, and that functional can close a real gap."]}, "run_times": {"this_property": ["Our DFT code, r²SCAN+rVV10 single point with density of states, 2 runs (12 atoms, 6×6×6 k-mesh, 11×11×11 k-mesh for the density of states): 37 to 71 s each on 16 vCPUs.", "Of these, the runs added for the analysis of the shells (methods run: r²SCAN+rVV10) used 9.9 vCPU-minutes.", "Of these, the runs added for the analysis of the Fermi level (methods run: r²SCAN+rVV10) used 19 vCPU-minutes.", "A calculation may also rest on runs that weren't added for it."]}}